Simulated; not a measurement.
{"series": "on hydroxylated α-Al₂O₃(0001), with 15.3 bridging OH per nm²: H₂O replaces one Me of grafted AlMe₃ monomer", "what_changes": "the number of ligands lost to the surface before", "about": "These values are gathered from the members' own records, and the series may have further members that aren't given here. A pair of members is compared in the methods that have both. The methods disagree on it if two put it in opposite orders, each by more than any stated margin, and it's otherwise too close to tell if one is within that margin. Signs are counted likewise. A percentage is null where the mean size is within the margin. Agreement between methods doesn't show that they're right.", "quantities": [{"quantity": "the barrier from the lowest earlier minimum on the surface to the saddle, in eV", "methods_and_checks": ["Plane-wave PAW DFT on slabs in the DFT code, with no zero-point terms. A learned potential proposed the structures, r²SCAN+rVV10 converged them, and any other method is a single point on those. This sort of step missed our check against measurements. Against 4 measured apparent activation energies, of silanes with silica's OH and of water with Al–CH₃, with zero-point terms added, r²SCAN+rVV10 was off by 0.27 eV on average (31% of their mean size), and too low in 2. On the same structures the error was 0.26 eV (30%) in HSE06-D3(BJ), 0.28 eV (33%) in rev-vdW-DF2, 0.48 eV (56%) in RPBE. Of 5 differences over 0.3 eV between those cases, r²SCAN+rVV10 had the right sign in 3, and was off by 0.45 eV (55%) on average. One reference was measured in supercritical CO₂, and one is our slope through two measured rates. No barrier of a metal precursor, or on a nitride, was checked. As a rough test of energies, one molecule's ligand exchanges in r²SCAN+rVV10 released this share of a whole cycle's measured heat, which includes the film's condensation: 72% for Al₂O₃. RPBE has no dispersion term, so can put a state that dispersion binds, as it does a large adsorbed molecule, far too high. The methods' agreement is therefore also counted without it."], "members": [{"member": "1", "r²SCAN+rVV10": 0.51, "HSE06-D3(BJ)": 0.62, "rev-vdW-DF2": 0.58, "RPBE": 0.74, "ωB97M-V": 0.63}, {"member": "2", "r²SCAN+rVV10": 1.12, "HSE06-D3(BJ)": 1.23, "rev-vdW-DF2": 1.14, "RPBE": 1.21, "ωB97M-V": 1.27}], "agreement": {"margin": 0.03, "all methods but RPBE": {"on_each_member's_sign": {"agree": 2, "disagree": 0}, "on_each_pair's_order": {"agree": 1, "disagree": 0}}, "all methods": {"on_each_member's_sign": {"agree": 2, "disagree": 0}, "on_each_pair's_order": {"agree": 1, "disagree": 0}}, "HSE06-D3(BJ) against r²SCAN+rVV10": {"on_each_member's_sign": {"agree": 2, "disagree": 0}, "on_each_pair's_order": {"agree": 1, "disagree": 0}, "mean_difference": 0.11, "mean_absolute_difference_as_percent_of_the_mean_size": 13.5, "mean_absolute_difference_in_changes_between_members_as_percent_of_their_mean_size": 0.0}, "rev-vdW-DF2 against r²SCAN+rVV10": {"on_each_member's_sign": {"agree": 2, "disagree": 0}, "on_each_pair's_order": {"agree": 1, "disagree": 0}, "mean_difference": 0.045, "mean_absolute_difference_as_percent_of_the_mean_size": 5.5, "mean_absolute_difference_in_changes_between_members_as_percent_of_their_mean_size": 8.2}, "ωB97M-V against r²SCAN+rVV10": {"on_each_member's_sign": {"agree": 2, "disagree": 0}, "on_each_pair's_order": {"agree": 1, "disagree": 0}, "mean_difference": 0.135, "mean_absolute_difference_as_percent_of_the_mean_size": 16.6, "mean_absolute_difference_in_changes_between_members_as_percent_of_their_mean_size": 4.9}, "RPBE against r²SCAN+rVV10": {"on_each_member's_sign": {"agree": 2, "disagree": 0}, "on_each_pair's_order": {"agree": 1, "disagree": 0}, "mean_difference": 0.16, "mean_absolute_difference_as_percent_of_the_mean_size": 19.6, "mean_absolute_difference_in_changes_between_members_as_percent_of_their_mean_size": 23.0}}}, {"quantity": "the largest rise on the whole way from the reactants to the products, any desorption included, in eV", "methods_and_checks": ["Plane-wave PAW DFT on slabs in the DFT code, with no zero-point terms. A learned potential proposed the structures, r²SCAN+rVV10 converged them, and any other method is a single point on those. This sort of step missed our check against measurements. Against 4 measured apparent activation energies, of silanes with silica's OH and of water with Al–CH₃, with zero-point terms added, r²SCAN+rVV10 was off by 0.27 eV on average (31% of their mean size), and too low in 2. On the same structures the error was 0.26 eV (30%) in HSE06-D3(BJ), 0.28 eV (33%) in rev-vdW-DF2, 0.48 eV (56%) in RPBE. Of 5 differences over 0.3 eV between those cases, r²SCAN+rVV10 had the right sign in 3, and was off by 0.45 eV (55%) on average. One reference was measured in supercritical CO₂, and one is our slope through two measured rates. No barrier of a metal precursor, or on a nitride, was checked. As a rough test of energies, one molecule's ligand exchanges in r²SCAN+rVV10 released this share of a whole cycle's measured heat, which includes the film's condensation: 72% for Al₂O₃. RPBE has no dispersion term, so can put a state that dispersion binds, as it does a large adsorbed molecule, far too high. The methods' agreement is therefore also counted without it."], "members": [{"member": "1", "r²SCAN+rVV10": 0.51, "HSE06-D3(BJ)": 0.62, "rev-vdW-DF2": 0.58, "RPBE": 0.74, "ωB97M-V": 0.63}, {"member": "2", "r²SCAN+rVV10": 1.12, "HSE06-D3(BJ)": 1.23, "rev-vdW-DF2": 1.14, "RPBE": 1.21, "ωB97M-V": 1.27}], "agreement": {"margin": 0.03, "all methods but RPBE": {"on_each_member's_sign": {"agree": 2, "disagree": 0}, "on_each_pair's_order": {"agree": 1, "disagree": 0}}, "all methods": {"on_each_member's_sign": {"agree": 2, "disagree": 0}, "on_each_pair's_order": {"agree": 1, "disagree": 0}}, "HSE06-D3(BJ) against r²SCAN+rVV10": {"on_each_member's_sign": {"agree": 2, "disagree": 0}, "on_each_pair's_order": {"agree": 1, "disagree": 0}, "mean_difference": 0.11, "mean_absolute_difference_as_percent_of_the_mean_size": 13.5, "mean_absolute_difference_in_changes_between_members_as_percent_of_their_mean_size": 0.0}, "rev-vdW-DF2 against r²SCAN+rVV10": {"on_each_member's_sign": {"agree": 2, "disagree": 0}, "on_each_pair's_order": {"agree": 1, "disagree": 0}, "mean_difference": 0.045, "mean_absolute_difference_as_percent_of_the_mean_size": 5.5, "mean_absolute_difference_in_changes_between_members_as_percent_of_their_mean_size": 8.2}, "ωB97M-V against r²SCAN+rVV10": {"on_each_member's_sign": {"agree": 2, "disagree": 0}, "on_each_pair's_order": {"agree": 1, "disagree": 0}, "mean_difference": 0.135, "mean_absolute_difference_as_percent_of_the_mean_size": 16.6, "mean_absolute_difference_in_changes_between_members_as_percent_of_their_mean_size": 4.9}, "RPBE against r²SCAN+rVV10": {"on_each_member's_sign": {"agree": 2, "disagree": 0}, "on_each_pair's_order": {"agree": 1, "disagree": 0}, "mean_difference": 0.16, "mean_absolute_difference_as_percent_of_the_mean_size": 19.6, "mean_absolute_difference_in_changes_between_members_as_percent_of_their_mean_size": 23.0}}}, {"quantity": "the saddle's energy from the gas, in eV", "methods_and_checks": ["Plane-wave PAW DFT on slabs in the DFT code, with no zero-point terms. A learned potential proposed the structures, r²SCAN+rVV10 converged them, and any other method is a single point on those. This sort of step missed our check against measurements. Against 4 measured apparent activation energies, of silanes with silica's OH and of water with Al–CH₃, with zero-point terms added, r²SCAN+rVV10 was off by 0.27 eV on average (31% of their mean size), and too low in 2. On the same structures the error was 0.26 eV (30%) in HSE06-D3(BJ), 0.28 eV (33%) in rev-vdW-DF2, 0.48 eV (56%) in RPBE. Of 5 differences over 0.3 eV between those cases, r²SCAN+rVV10 had the right sign in 3, and was off by 0.45 eV (55%) on average. One reference was measured in supercritical CO₂, and one is our slope through two measured rates. No barrier of a metal precursor, or on a nitride, was checked. As a rough test of energies, one molecule's ligand exchanges in r²SCAN+rVV10 released this share of a whole cycle's measured heat, which includes the film's condensation: 72% for Al₂O₃. RPBE has no dispersion term, so can put a state that dispersion binds, as it does a large adsorbed molecule, far too high. The methods' agreement is therefore also counted without it."], "members": [{"member": "1", "r²SCAN+rVV10": -0.2, "HSE06-D3(BJ)": -0.05, "rev-vdW-DF2": -0.08, "RPBE": 0.47, "ωB97M-V": -0.02}, {"member": "2", "r²SCAN+rVV10": 0.42, "HSE06-D3(BJ)": 0.57, "rev-vdW-DF2": 0.5, "RPBE": 0.93, "ωB97M-V": 0.63}], "agreement": {"margin": 0.03, "all methods but RPBE": {"on_each_member's_sign": {"agree": 1, "disagree": 0, "too_close_to_tell": 1}, "on_each_pair's_order": {"agree": 1, "disagree": 0}}, "all methods": {"on_each_member's_sign": {"agree": 1, "disagree": 1}, "on_each_pair's_order": {"agree": 1, "disagree": 0}}, "HSE06-D3(BJ) against r²SCAN+rVV10": {"on_each_member's_sign": {"agree": 2, "disagree": 0}, "on_each_pair's_order": {"agree": 1, "disagree": 0}, "mean_difference": 0.15, "mean_absolute_difference_as_percent_of_the_mean_size": 48.4, "mean_absolute_difference_in_changes_between_members_as_percent_of_their_mean_size": 0.0}, "rev-vdW-DF2 against r²SCAN+rVV10": {"on_each_member's_sign": {"agree": 2, "disagree": 0}, "on_each_pair's_order": {"agree": 1, "disagree": 0}, "mean_difference": 0.1, "mean_absolute_difference_as_percent_of_the_mean_size": 32.3, "mean_absolute_difference_in_changes_between_members_as_percent_of_their_mean_size": 6.5}, "ωB97M-V against r²SCAN+rVV10": {"on_each_member's_sign": {"agree": 1, "disagree": 0, "too_close_to_tell": 1}, "on_each_pair's_order": {"agree": 1, "disagree": 0}, "mean_difference": 0.195, "mean_absolute_difference_as_percent_of_the_mean_size": 62.9, "mean_absolute_difference_in_changes_between_members_as_percent_of_their_mean_size": 4.8}, "RPBE against r²SCAN+rVV10": {"on_each_member's_sign": {"agree": 1, "disagree": 1}, "on_each_pair's_order": {"agree": 1, "disagree": 0}, "mean_difference": 0.59, "mean_absolute_difference_as_percent_of_the_mean_size": 190.3, "mean_absolute_difference_in_changes_between_members_as_percent_of_their_mean_size": 25.8}}}, {"quantity": "the adsorption energy, in eV", "methods_and_checks": ["Plane-wave PAW DFT on slabs in the DFT code, with no zero-point terms. A learned potential proposed the structures, r²SCAN+rVV10 converged them, and any other method is a single point on those. This sort of step missed our check against measurements. Against 4 measured apparent activation energies, of silanes with silica's OH and of water with Al–CH₃, with zero-point terms added, r²SCAN+rVV10 was off by 0.27 eV on average (31% of their mean size), and too low in 2. On the same structures the error was 0.26 eV (30%) in HSE06-D3(BJ), 0.28 eV (33%) in rev-vdW-DF2, 0.48 eV (56%) in RPBE. Of 5 differences over 0.3 eV between those cases, r²SCAN+rVV10 had the right sign in 3, and was off by 0.45 eV (55%) on average. One reference was measured in supercritical CO₂, and one is our slope through two measured rates. No barrier of a metal precursor, or on a nitride, was checked. As a rough test of energies, one molecule's ligand exchanges in r²SCAN+rVV10 released this share of a whole cycle's measured heat, which includes the film's condensation: 72% for Al₂O₃. RPBE has no dispersion term, so can put a state that dispersion binds, as it does a large adsorbed molecule, far too high. The methods' agreement is therefore also counted without it."], "members": [{"member": "1", "r²SCAN+rVV10": -0.71, "HSE06-D3(BJ)": -0.67, "rev-vdW-DF2": -0.66, "RPBE": -0.27, "ωB97M-V": -0.65}, {"member": "2", "r²SCAN+rVV10": -0.7, "HSE06-D3(BJ)": -0.66, "rev-vdW-DF2": -0.64, "RPBE": -0.28, "ωB97M-V": -0.64}], "agreement": {"margin": 0.03, "all methods but RPBE": {"on_each_member's_sign": {"agree": 2, "disagree": 0}, "on_each_pair's_order": {"agree": 0, "disagree": 0, "too_close_to_tell": 1}}, "all methods": {"on_each_member's_sign": {"agree": 2, "disagree": 0}, "on_each_pair's_order": {"agree": 0, "disagree": 0, "too_close_to_tell": 1}}, "HSE06-D3(BJ) against r²SCAN+rVV10": {"on_each_member's_sign": {"agree": 2, "disagree": 0}, "on_each_pair's_order": {"agree": 0, "disagree": 0, "too_close_to_tell": 1}, "mean_difference": 0.04, "mean_absolute_difference_as_percent_of_the_mean_size": 5.7, "mean_absolute_difference_in_changes_between_members_as_percent_of_their_mean_size": null}, "rev-vdW-DF2 against r²SCAN+rVV10": {"on_each_member's_sign": {"agree": 2, "disagree": 0}, "on_each_pair's_order": {"agree": 0, "disagree": 0, "too_close_to_tell": 1}, "mean_difference": 0.055, "mean_absolute_difference_as_percent_of_the_mean_size": 7.8, "mean_absolute_difference_in_changes_between_members_as_percent_of_their_mean_size": null}, "ωB97M-V against r²SCAN+rVV10": {"on_each_member's_sign": {"agree": 2, "disagree": 0}, "on_each_pair's_order": {"agree": 0, "disagree": 0, "too_close_to_tell": 1}, "mean_difference": 0.06, "mean_absolute_difference_as_percent_of_the_mean_size": 8.5, "mean_absolute_difference_in_changes_between_members_as_percent_of_their_mean_size": null}, "RPBE against r²SCAN+rVV10": {"on_each_member's_sign": {"agree": 2, "disagree": 0}, "on_each_pair's_order": {"agree": 0, "disagree": 0, "too_close_to_tell": 1}, "mean_difference": 0.43, "mean_absolute_difference_as_percent_of_the_mean_size": 61.0, "mean_absolute_difference_in_changes_between_members_as_percent_of_their_mean_size": null}}}, {"quantity": "the reaction energy, in eV", "methods_and_checks": ["Plane-wave PAW DFT on slabs in the DFT code, with no zero-point terms. A learned potential proposed the structures, r²SCAN+rVV10 converged them, and any other method is a single point on those. This sort of step missed our check against measurements. Against 4 measured apparent activation energies, of silanes with silica's OH and of water with Al–CH₃, with zero-point terms added, r²SCAN+rVV10 was off by 0.27 eV on average (31% of their mean size), and too low in 2. On the same structures the error was 0.26 eV (30%) in HSE06-D3(BJ), 0.28 eV (33%) in rev-vdW-DF2, 0.48 eV (56%) in RPBE. Of 5 differences over 0.3 eV between those cases, r²SCAN+rVV10 had the right sign in 3, and was off by 0.45 eV (55%) on average. One reference was measured in supercritical CO₂, and one is our slope through two measured rates. No barrier of a metal precursor, or on a nitride, was checked. As a rough test of energies, one molecule's ligand exchanges in r²SCAN+rVV10 released this share of a whole cycle's measured heat, which includes the film's condensation: 72% for Al₂O₃. RPBE has no dispersion term, so can put a state that dispersion binds, as it does a large adsorbed molecule, far too high. The methods' agreement is therefore also counted without it."], "members": [{"member": "1", "r²SCAN+rVV10": -1.84, "HSE06-D3(BJ)": -1.72, "rev-vdW-DF2": -1.77, "RPBE": -1.72, "ωB97M-V": -1.79}, {"member": "2", "r²SCAN+rVV10": -1.56, "HSE06-D3(BJ)": -1.44, "rev-vdW-DF2": -1.48, "RPBE": -1.45, "ωB97M-V": -1.5}], "agreement": {"margin": 0.03, "all methods but RPBE": {"on_each_member's_sign": {"agree": 2, "disagree": 0}, "on_each_pair's_order": {"agree": 1, "disagree": 0}}, "all methods": {"on_each_member's_sign": {"agree": 2, "disagree": 0}, "on_each_pair's_order": {"agree": 1, "disagree": 0}}, "HSE06-D3(BJ) against r²SCAN+rVV10": {"on_each_member's_sign": {"agree": 2, "disagree": 0}, "on_each_pair's_order": {"agree": 1, "disagree": 0}, "mean_difference": 0.12, "mean_absolute_difference_as_percent_of_the_mean_size": 7.1, "mean_absolute_difference_in_changes_between_members_as_percent_of_their_mean_size": 0.0}, "rev-vdW-DF2 against r²SCAN+rVV10": {"on_each_member's_sign": {"agree": 2, "disagree": 0}, "on_each_pair's_order": {"agree": 1, "disagree": 0}, "mean_difference": 0.075, "mean_absolute_difference_as_percent_of_the_mean_size": 4.4, "mean_absolute_difference_in_changes_between_members_as_percent_of_their_mean_size": 3.6}, "ωB97M-V against r²SCAN+rVV10": {"on_each_member's_sign": {"agree": 2, "disagree": 0}, "on_each_pair's_order": {"agree": 1, "disagree": 0}, "mean_difference": 0.055, "mean_absolute_difference_as_percent_of_the_mean_size": 3.2, "mean_absolute_difference_in_changes_between_members_as_percent_of_their_mean_size": 3.6}, "RPBE against r²SCAN+rVV10": {"on_each_member's_sign": {"agree": 2, "disagree": 0}, "on_each_pair's_order": {"agree": 1, "disagree": 0}, "mean_difference": 0.115, "mean_absolute_difference_as_percent_of_the_mean_size": 6.8, "mean_absolute_difference_in_changes_between_members_as_percent_of_their_mean_size": 3.6}}}]}